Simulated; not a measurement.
{"formula": "Rb2GdYO4", "space_group": "P-3m1", "property": "band gap", "method": {"name": "HSE06, without phonons or spin–orbit coupling", "program": "dft", "known_error": "In our tests on crystals other than halides to which it gave 4 to 6 eV, HSE06 missed 14 measured band gaps by 0.4 eV on average, nearly always too narrow, and 28 edges of absorption by as much, either way."}, "notes": ["Whether the gap is direct is judged in the zone of the magnetic cell, which is twice as large as the crystal's primitive cell and folds its bands.", "HSE06 with spin–orbit coupling isn't set up here for magnets.", "The remaining notes are on the crystal's structure and ground state.", "r²SCAN can choose the wrong magnetic order, or give one to a crystal that really has none."], "structure": {"cell": {"a": 3.509, "c": 13.025}, "sites": [["Rb", "2d", "1/3", "2/3", 0.2513], ["Gd", "1a", 0, 0, 0], ["Y", "1b", 0, 0, 0.5], ["O", "2d", "1/3", "2/3", 0.5871], ["O", "2d", "1/3", "2/3", 0.9098]], "relaxed_in": "r²SCAN", "starting_structure": "a calculated one from the Open Quantum Materials Database"}, "values": {"band_gap_eV": 5.2, "gap_type": "direct", "least_direct_gap_eV": 5.2, "band_gap_with_spin_orbit_eV": null}, "ground_state": {"method": "r²SCAN", "program": "dft", "energy_above_hull_meV_per_atom": 1, "band_gap_eV": 4.07, "magnetic_order": "antiferromagnetic"}, "run_times": {"this_property": ["HSE06 single point with band energies (16 atoms, 36 k-points, bands at 4 k-points, spin-polarised): 77 s on 16 vCPUs (Intel Xeon)."]}}